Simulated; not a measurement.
{"formula": "Zn3GaAl3", "space_group": "P6_3/m", "property": "electric field gradients and quadrupole couplings", "method": {"name": "r²SCAN", "program": "dft", "known_error": "In our tests on 74 crystals, 83 quadrupole couplings of various elements lay typically 10% from the measured ones, and within 25% four times in five, though small ones can be far off."}, "notes": ["The gradients are for atoms at rest. Vzz is the tensor's principal value of largest size. A coupling is the size of eQVzz/h, for the isotope's tabulated quadrupole moment Q (Stone, IAEA, INDC(NDS)-0833, 2021)."], "caution": "Some of these results are doubtful; see the notes after them.", "values": {"sites": {"Zn": {"Vzz_1e21_V_per_m2": -1.41, "asymmetry": 0.49, "isotope": "67Zn", "quadrupole_coupling_size_MHz": 4.16, "highest_NQR_line_MHz": 1.2}, "Ga": {"Vzz_1e21_V_per_m2": -0.24, "asymmetry": 0.0, "isotope": "69Ga", "quadrupole_coupling_size_MHz": 1.01, "highest_NQR_line_MHz": 0.504}, "Al": {"Vzz_1e21_V_per_m2": 0.48, "asymmetry": 0.93, "Vzz_axis": "along c", "isotope": "27Al", "quadrupole_coupling_size_MHz": 1.7, "highest_NQR_line_MHz": 0.455}}}, "structure": {"cell": {"a": 7.338, "c": 4.695}, "sites": [["Zn", "6h", 0.0405, 0.2318, 0.25], ["Ga", "2c", "1/3", "2/3", 0.25], ["Al", "6h", 0.4706, 0.3771, 0.25]], "relaxed_in": "r²SCAN", "starting_structure": "a calculated one from the Alexandria database"}, "ground_state": {"method": "r²SCAN", "program": "dft", "energy_above_hull_meV_per_atom": 100, "magnetic_order": "none"}, "notes_on_the_results": {"notes": ["At Al, a coarser mesh of k-points changes the gradient by 7%.", "By Löwdin's projections, Al's p orbital along the axis of Vzz holds 0.75 electrons, and the two across it 0.83 each on average. These counts move charge from anions to cations, so they compare only between sites with like neighbours, and to about 0.03 electron. In our tests an imbalance of under 0.2 electron followed the gradient poorly.", "At Zn and Ga, a coarser mesh of k-points may change the gradient by up to a quarter, or by 0.04 × 10²¹ V/m² where it is small.", "Where the asymmetry is near 1, Vzz's sign and axis say little."]}, "run_times": {"this_property": ["r²SCAN single point with electric field gradients, 2 runs (14 atoms): 8 s (539 k-points) and 10 s (1,050 k-points) on 16 vCPUs (AMD EPYC).", "r²SCAN single point (14 atoms, 539 k-points): 8 s on 16 vCPUs (AMD EPYC).", "Together these used 6.9 vCPU-minutes."]}}